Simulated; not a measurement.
{"formula": "YPd2Bi", "space_group": "Pmmn", "property": "Bader charges", "method": {"name": "r²SCAN, with Bader's analysis of the density", "program": "our DFT code", "known_error": "In our tests on over 100 crystals, our DFT code's and VASP's mean charges of an element differed by 0.01 e in the median, and by about 0.3 e at most, in perchlorates, where our DFT code's match a calculation with all the electrons."}, "notes": ["A Bader charge is not an oxidation state: in a salt it's usually smaller, and in an alloy it also counts how the atoms share the space.", "Our own script averages the atoms' charges, and gives any maximum of the density on a bond between two like atoms of a non-metal or metalloid to those atoms.", "Electrons between the atoms, as in an electride, count as an atom's unless the density has a maximum there.", "The values leave out spin–orbit coupling."], "values": {"mean_charges_e": {"Y": 1.71, "Pd": -0.75, "Bi": -0.22}, "mean_basin_volumes_Å3": {"Y": 14.8, "Pd": 20.9, "Bi": 25.2}}, "structure": {"origin_choice": 2, "cell": {"a": 4.973, "b": 6.489, "c": 5.075}, "sites": [["Y", "2a", 0.25, 0.25, 0.2129], ["Pd", "4e", 0.25, 0.0058, 0.687], ["Bi", "2b", 0.25, 0.75, 0.2186]], "relaxed_in": "r²SCAN", "starting_structure": "a calculated one from the Alexandria database"}, "ground_state": {"method": "r²SCAN", "program": "our DFT code", "energy_above_hull_meV_per_atom": 99, "magnetic_order": "none"}, "run_times": {"this_property": ["Our DFT code, r²SCAN single point with Bader charges (8 atoms, 500 k-points): 13 s on 4 vCPUs (AMD EPYC)."]}}